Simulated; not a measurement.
{"formula": "Ho2Cu2O5", "space_group": "Pna2_1", "property": "orbital make-up of the electronic states", "method": {"name": "r²SCAN+U (U = 3 eV on Cu), with Löwdin's projections of the states", "program": "our DFT code", "known_error": "In our tests on eleven compounds of Cr to Ni, VASP's U, which acts on other orbitals than our DFT code's, gave the d states 1 to 9 points more of the valence edge, in one made the lowest empty state another band's, and moved the d states' centre up by up to 0.4 eV and the anion's p down by up to 0.6 in the five where those were compared, while another choice of orbitals often changes a share by 10 to 60% of itself."}, "notes": ["Our DFT code projects the states on free atoms' orbitals, made orthogonal by Löwdin's method, and our own script averages over energy, so counts and shares are approximate.", "A shell's centre is the mean energy of the middle 80% of its filled states, over all its element's atoms, and its marks are the means around their 10% and 90% points. Its count includes its share of the bonds, so a formally empty shell has one too.", "What a shell has below the lowest energy that is counted, as in the 2s bands of N, O and F, is left out, so its count can be short.", "Energies are from the valence-band top, and states are counted down to −12 eV. A shell may have gaps between its marks, so its centre is a mean and needn't be a level. Weight in a distant band can pull a mark far out, and the centre too.", "The U lowers the filled states of the shell that it acts on and raises the empty ones, so these figures depend on its size.", "The shares of the highest filled and the lowest empty state are means over any states that are degenerate with them. Those within 0.3 eV can differ, since a flatter band nearby can outweigh that state.", "The rest of the states lies in shells that aren't named, such as most elements' outer s, or in no orbital, as between the atoms. Most metals' empty p shells aren't projected on, so their neighbours' counts and shares take in part of that weight.", "The d shell of Ho is wide enough to take in part of the neighbours' states, so its weight in the filled states can be too high.", "The remaining notes are on the crystal's structure and ground state.", "Ho is calculated as trivalent, with its 4f electrons held in the core, so their moment and levels are left out. Its PAW file is pslibrary's, regenerated with an added f projector that was set by agreement with VASP.", "In our tests on ten oxides and oxychlorides of divalent Cu, the gap in r²SCAN with a U missed measured ones by 0.4 eV on average, and was from 1.0 too narrow to 0.4 too wide.", "r²SCAN+U can choose the wrong magnetic order, or give one to a crystal that really has none."], "caution": "The crystal's structure or ground state is in some doubt; see the notes after the results.", "values": {"filled_shells": {"Ho 5d": {"electrons_per_atom": 1.2, "centre_eV": -3.19, "lower_mark_eV": -5.0, "upper_mark_eV": -1.5}, "Cu 3d": {"electrons_per_atom": 9.2, "centre_eV": -3.47, "lower_mark_eV": -5.4, "upper_mark_eV": -1.4}, "O 2p": {"electrons_per_atom": 5.0, "centre_eV": -2.55, "lower_mark_eV": -4.8, "upper_mark_eV": -0.8}}, "shares_within_0.3_eV_of_the_valence_band_top_percent": {"O 2p": 74, "Cu 3d": 21, "Ho 5d": 2, "the rest": 3}, "shares_within_0.3_eV_of_the_conduction_band_bottom_percent": {"Cu 3d": 60, "O 2p": 30, "Ho 5d": 4, "the rest": 5}, "shares_of_the_highest_filled_state_percent": {"O 2p": 75, "Cu 3d": 20, "Ho 5d": 1, "the rest": 3}, "shares_of_the_lowest_empty_state_percent": {"Cu 3d": 62, "O 2p": 26, "Ho 5d": 5, "the rest": 7}}, "structure": {"cell": {"a": 10.77, "b": 3.469, "c": 12.42}, "sites": [["Ho", "4a", 0.043, 0.2201, 0], ["Ho", "4a", 0.2073, 0.2196, 0.3295], ["Cu", "4a", 0.0112, 0.3407, 0.7165], ["Cu", "4a", 0.2383, 0.1552, 0.6135], ["O", "4a", 0.0721, 0.278, 0.5666], ["O", "4a", 0.0755, 0.7256, 0.3556], ["O", "4a", 0.1248, 0.331, 0.1648], ["O", "4a", 0.1748, 0.7225, 0.9746], ["O", "4a", 0.1773, 0.2165, 0.7639]], "relaxed_in": "r²SCAN+U (U = 3 eV on Cu)", "starting_structure": "a measured one from the Crystallography Open Database"}, "ground_state": {"method": "r²SCAN+U", "program": "our DFT code", "energy_above_hull_meV_per_atom": 20, "magnetic_order_without_4f_moments": "antiferromagnetic", "kind_of_order_is_decided_in_this_method": false}, "notes_on_the_results": {"notes": ["The remaining notes are on the crystal's structure and ground state.", "The magnetic order is undecided, since the lowest states are too close to rank with confidence.", "The gap depends on the order: in r²SCAN+U and on the same k-points, another state, with a net moment of 2.0 μB per formula unit, has a gap that is 0.15 eV narrower.", "The electrons with a U may settle in several states, and this is the lowest that a search found in this cell."]}, "run_times": {"this_property": ["Our DFT code, r²SCAN+U single point with density of states (36 atoms, 63 k-points, 480-point k-mesh for the density of states, spin-polarised): 7.4 min on 16 vCPUs (AMD EPYC)."]}}